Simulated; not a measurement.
{"formula": "Ta2Nb5Ir", "space_group": "I4/mmm", "property": "orbital make-up of the electronic states", "method": {"name": "r²SCAN, with Löwdin's projections of the states", "program": "our DFT code", "known_error": "In our tests on 61 crystals, our DFT code and VASP agreed within 0.05 eV on a centre and 1 point on a share nine times in ten, but another choice of orbitals often changes a share by 10 to 60% of itself, and typically moves a centre by 0.1 eV, or by 0.3 for an early metal's d and 0.7 for a metal's p."}, "notes": ["Our DFT code projects the states on free atoms' orbitals, made orthogonal by Löwdin's method, and our own script averages over energy, so counts and shares are approximate.", "A shell's centre is the mean energy of the middle 80% of its filled states, over all its element's atoms, and its marks are the means around their 10% and 90% points. Its count includes its share of the bonds, so a formally empty shell has one too.", "Energies are from the Fermi level, and states are counted down to −12 eV, or −17 for Ta 5d and Nb 4d. A shell may have gaps between its marks, so its centre is a mean and needn't be a level. Weight in a distant band can pull a mark far out, and the centre too.", "Densities of states are of both spins, and are converged to about 5%, except beside narrow peaks and in dips. Those at the Fermi level are averaged over about 0.1 eV, so beside a steep edge they take in its tail.", "The rest of the states lies in shells that aren't named, such as most elements' outer s, or in no orbital, as between the atoms. Most metals' empty p shells aren't projected on, so their neighbours' counts and shares take in part of that weight.", "These states are calculated without spin–orbit coupling, which would split Ir 5d and Ta 5d."], "structure": {"cell": {"a": 4.595, "c": 13.155}, "sites": [["Ta", "4e", 0, 0, 0.2468], ["Nb", "2a", 0, 0, 0], ["Nb", "8g", 0, 0.5, 0.1228], ["Ir", "2b", 0, 0, 0.5]], "relaxed_in": "r²SCAN", "starting_structure": "a calculated one from the Alexandria database"}, "values": {"filled_shells": {"Ta 5d": {"electrons_per_atom": 4.0, "centre_eV": -1.81, "lower_mark_eV": -3.8, "upper_mark_eV": -0.5}, "Nb 4d": {"electrons_per_atom": 4.3, "centre_eV": -2.03, "lower_mark_eV": -4.2, "upper_mark_eV": -0.5}, "Ir 5d": {"electrons_per_atom": 7.8, "centre_eV": -3.56, "lower_mark_eV": -4.5, "upper_mark_eV": -1.7}}, "states_at_the_fermi_level_per_eV_per_atom": 0.64, "mean_states_per_eV_per_atom_in_ranges_from_the_fermi_level": {"−1.5 to 0 eV": 1.21, "−0.3 to 0 eV": 0.82, "0 to 0.3 eV": 0.57, "0 to 1.5 eV": 0.72}, "shares_at_the_fermi_level_percent": {"Nb 4d": 56, "Ta 5d": 22, "Ir 5d": 4, "the rest": 18}, "states_at_the_fermi_level_per_eV_per_atom_of_its_element": {"Ta 5d": 0.56, "Nb 4d": 0.57, "Ir 5d": 0.22}}, "ground_state": {"method": "r²SCAN", "program": "our DFT code", "energy_above_hull_meV_per_atom": 21, "magnetic_order": "none"}, "notes_on_the_results": {"notes": ["Within 1.5 eV of the Fermi level the density of states, per eV and atom and averaged over about 0.1 eV, is highest (1.62) at −0.75 eV. It stays above half of that from −2.12 to −0.12 eV, which reaches beyond those 1.5 eV. Within 1.5 eV of the Fermi level it is lowest (0.51) at +0.40 eV."]}, "run_times": {"this_property": ["Our DFT code, r²SCAN single point with density of states (8 atoms, 8×8×8 k-mesh, 15×15×15 k-mesh for the density of states): 17 s on 16 vCPUs (AMD EPYC)."]}}